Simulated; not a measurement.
{"reaction": "SiHCl3 + HF → SiFCl3 + H2", "what": "Exchange of H in trichlorosilane (TCS) with HF, in the gas", "about": "Each species is calculated as one uncharged molecule in vacuum, in its lowest form found, whatever its form in a real solid, liquid or vapour. Molecules are chosen to fill series, and some have never been made.", "series": ["Exchange of X in SiCl3X with HF, in the gas", "Exchange of H in SiHZ3 with HF, in the gas", "Exchange of H in SiHCl3 with a co-reactant, in the gas"], "method": {"program": "The DFT code, in Gaussian basis sets, with all electrons and scalar relativity (X2C).", "structures": "Shapes, conformers and spins were searched with the learned potential OrbMol-v2. The lowest few of each spin were then relaxed in PBE0-D3(BJ), which also gave the harmonic vibrations. That used x2c-TZVPPall on C and H, and the energies' basis on other atoms.", "energies": "Single points on those structures, each with a search for lower electronic states, in x2c-TZVPPall (quadruple zeta from K on) with added diffuse functions, and with no counterpoise correction. Open shells are unrestricted, and so is a singlet where that lowers it. Each species has the spin that is lowest in ωB97M-V, which is the main method. ωB97M(2) is a double hybrid.", "CCSD(T)": "On restricted Hartree–Fock orbitals, in x2c-TZVPPall, plus MP2's change on going to x2c-QZVPPall with added diffuse functions. Hf to Hg instead have cc-pwCVTZ-PP and cc-pwCVQZ-PP, with core potentials. The valence is correlated, with any shells just under it, and the rest is frozen. It isn't extrapolated to a complete basis.", "thermal_terms": "An ideal gas at 1 bar, of rigid rotors with PBE0-D3(BJ)'s unscaled harmonic vibrations. The entropy of modes under about 100 cm⁻¹ is damped by Grimme's formula. Only one conformer counts, so entropies and free energies of floppy molecules are rough. All the methods share these terms, and the spin–orbit shift.", "charges_and_bond_orders": "Intrinsic charges and spin populations come from the DFT code's own form of intrinsic atomic orbitals, and bond orders are Wiberg–Mayer indices in similar orbitals.", "spin_orbit_coupling": "Only degenerate radicals' first-order lowering is counted, from their PBE0 orbitals, or for a free atom from the DFT code's built-in PBE atom."}, "check_against_measurements": "On 30 measured exchange enthalpies (nearly all the mean, per ligand, of replacing all of a centre's halides, methyls or hydrides with HF or water), ωB97M-V is off by a mean of 5 kJ/mol (11%), and passes the marks that were set beforehand. Its changes between like molecules are 19% off, and 58 of the 58 clear ones have the right sign. The other methods' mean errors are PBE0-D3(BJ) 15% on 32, r²SCAN-D4 10% on 32, ωB97M(2) 9.7%, CCSD(T) 7.6%. Cases that the two ωB97M functionals were probably fitted to don't count for those.", "check_of_the_search": "Of 139 random reactions that were searched again, with 2.5 times the effort and other random starts, 0 of 263 species and 2 of 32 saddles came out over 4 kJ/mol lower. The largest fall in a barrier was 41 kJ/mol (13%). The reaction enthalpies moved by a mean of 0.1 kJ/mol (0.04%). That leaves out 1 whose repeat hadn't ended.", "products_less_reactants": {"enthalpy_at_298_K_kJ_per_mol": {"ωB97M-V": -125.9, "PBE0-D3(BJ)": -114.9, "r²SCAN-D4": -133.1, "ωB97M(2)": -124.5, "CCSD(T)": -126.4}, "agreement": "The 5 values agree on its sign. They span 18 kJ/mol, or 14% of ωB97M-V's.", "its_parts_kJ_per_mol": {"ωB97M-V electronic energy": -115.2, "spin–orbit shift": 0.0, "PBE0-D3(BJ) zero-point energy": -12.8, "heating to 298 K": 2.2}, "PBE0-D3(BJ)_entropy_at_298_K_J_per_mol_K": -26, "ωB97M-V_Gibbs_energy_at_1_bar_kJ_per_mol": {"298 K": -118, "500 K": -113, "700 K": -109}, "D3(BJ)_dispersion's_part_of_PBE0's_value_kJ_per_mol": -0.6}, "barrier": {"path": "One step, in the reactant's spin, in which one molecule of the co-reactant binds to the centre, and passes a hydrogen to the leaving ligand's donor atom. No other mechanism was searched, and one may be faster. Any complex of the two reactants isn't calculated here. Where a Lewis acid meets a base such as NH3 or H2O, the barrier from their complex can be higher by 100 kJ/mol or more.", "search": "It's the lowest found in 16 tries with the learned potential OrbMol-v2, refined in PBE0-D3(BJ). It was followed downhill to both sides in PBE0-D3(BJ) too.", "check_against_measurements": "This kind of step is unchecked, as the check had no such case. A check on 9 measured activation energies (of β-hydride elimination from alkyls of B, Al and Ga, and of the decay of SiH4, Si2H6 and GeH4) missed its marks, as only 5 gave a saddle in PBE0. With ωB97M-V added for such saddles, 9 of the same cases give one, and ωB97M-V is off by a mean of 10 kJ/mol (6.3%), and most on Si2H6, whose saddle lies under its products. Its changes between like molecules are 83% off, and too few are clear for a verdict.", "from_the_separate_reactants_to_the_saddle_without_tunnelling": {"enthalpy_at_298_K_kJ_per_mol": {"ωB97M-V": 137.7, "PBE0-D3(BJ)": 132.7, "r²SCAN-D4": 120.1, "ωB97M(2)": 145.3, "CCSD(T)": 150.9}, "agreement": "The 5 values agree on its sign. They span 31 kJ/mol, or 22% of ωB97M-V's.", "its_parts_kJ_per_mol": {"ωB97M-V electronic energy": 144.9, "spin–orbit shift": 0.0, "PBE0-D3(BJ) zero-point energy": -2.8, "heating to 298 K": -4.5}, "PBE0-D3(BJ)_entropy_at_298_K_J_per_mol_K": -134, "ωB97M-V_Gibbs_energy_at_1_bar_kJ_per_mol": {"298 K": 178, "500 K": 206, "700 K": 234}, "D3(BJ)_dispersion's_part_of_PBE0's_value_kJ_per_mol": -5.3}, "saddle_in_PBE0-D3(BJ)": {"imaginary_wavenumber_cm⁻¹": 1107, "breaking": [{"bond": "F–H", "length_Å": 1.189, "order": 0.31}, {"bond": "Si–H", "length_Å": 1.662, "order": 0.42}], "forming": [{"bond": "H–H", "length_Å": 0.988, "order": 0.38}, {"bond": "Si–F", "length_Å": 1.889, "order": 0.33}], "moving_hydrogen's_intrinsic_charge_e": 0.32, "centre's_intrinsic_charge_e": 1.21, "atoms_Å": "Si 0.000 0.000 0.000; H 1.175 -1.110 -0.385; Cl 0.538 1.842 0.650; Cl -0.114 -1.060 1.777; Cl -1.868 -0.236 -0.746; F 0.671 0.383 -1.723; H 1.179 -0.560 -1.205"}}, "rates": {"method": "Transition-state theory for this one path, with no tunnelling or recrossing, for a free precursor molecule in 100 Pa of the co-reactant. It's capped where the step or its reverse would outrun the collisions of hard spheres 5 Å across. Where the two bind by over about 90 kJ/mol, most of the precursor can be held as their complex, and reacts more slowly than this. It's the forward rate alone, in the high-pressure limit, so a small molecule at a reactor's pressure can be far slower, and a surface far faster. The rates aren't checked against measurements, and an error of 10 kJ/mol changes one 8-fold at 300 °C. The methods share their entropies, whose error can be tenfold too, and isn't in the spread.", "200 °C": {"log10_of_the_rate_per_s": {"ωB97M-V": -12.3, "PBE0-D3(BJ)": -11.8, "r²SCAN-D4": -10.4, "ωB97M(2)": -13.1, "CCSD(T)": -13.8}, "spread_across_methods_in_powers_of_ten": 3.4, "in_ωB97M-V": {"set_by": "the saddle", "ΔH_kJ_per_mol": 137, "log10_of_the_prefactor_of_exp(−ΔH/RT)_per_s": 2.8}}, "300 °C": {"log10_of_the_rate_per_s": {"ωB97M-V": -9.6, "PBE0-D3(BJ)": -9.2, "r²SCAN-D4": -8.0, "ωB97M(2)": -10.3, "CCSD(T)": -10.8}, "spread_across_methods_in_powers_of_ten": 2.8, "in_ωB97M-V": {"set_by": "the saddle", "ΔH_kJ_per_mol": 137, "log10_of_the_prefactor_of_exp(−ΔH/RT)_per_s": 2.9}}, "400 °C": {"log10_of_the_rate_per_s": {"ωB97M-V": -7.7, "PBE0-D3(BJ)": -7.3, "r²SCAN-D4": -6.3, "ωB97M(2)": -8.3, "CCSD(T)": -8.7}, "spread_across_methods_in_powers_of_ten": 2.4, "in_ωB97M-V": {"set_by": "the saddle", "ΔH_kJ_per_mol": 137, "log10_of_the_prefactor_of_exp(−ΔH/RT)_per_s": 2.9}}}, "species": [{"species": "SiHCl3", "name": "trichlorosilane (TCS)", "formula": "HCl3Si", "spin": "singlet", "starts_relaxed": {"by the learned potential": 16, "by DFT, until clearly higher": 3}, "in_PBE0-D3(BJ)": {"bonds_to_the_centre": [{"ligand": "H", "count": 1, "distances_Å": {"Si–H": 1.468}, "bond_order": 0.87, "relaxed_force_constant_N_per_m": 304, "ligand's_intrinsic_charge_e": -0.12}, {"ligand": "Cl", "count": 3, "distances_Å": {"Si–Cl": 2.03}, "bond_order": 0.91, "relaxed_force_constant_N_per_m": 300, "ligand's_intrinsic_charge_e": -0.3}], "angles_degrees": {"Cl–Si–Cl": [109, 110], "Cl–Si–H": [109]}, "centre's_charge_e": {"intrinsic": 1.02, "Bader": 2.89}, "dipole_moment_D": 0.8, "highest_filled_level_eV": -9.41, "orbital_gap_eV": 8.99, "zero_point_energy_kJ_per_mol": 37.0, "entropy_at_298_K_J_per_mol_K": 315, "strongest_harmonic_infrared_bands_[cm⁻¹,km/mol]": [[248, 6], [493, 23], [600, 275], [796, 242], [2303, 48]], "atoms_Å": "Si 0.000 0.000 0.000; H 1.067 -0.808 -0.602; Cl 0.618 1.927 0.159; Cl -0.438 -0.725 1.845; Cl -1.654 -0.085 -1.173"}}, {"species": "HF", "name": "hydrogen fluoride", "formula": "HF", "smiles": "F", "spin": "singlet"}, {"species": "SiFCl3", "name": "trichlorofluorosilane", "formula": "Cl3FSi", "spin": "singlet", "starts_relaxed": {"by the learned potential": 16, "by DFT, until clearly higher": 3}, "in_PBE0-D3(BJ)": {"bonds_to_the_centre": [{"ligand": "F", "count": 1, "distances_Å": {"Si–F": 1.575}, "bond_order": 0.66, "relaxed_force_constant_N_per_m": 575, "ligand's_intrinsic_charge_e": -0.54}, {"ligand": "Cl", "count": 3, "distances_Å": {"Si–Cl": 2.014}, "bond_order": 0.93, "relaxed_force_constant_N_per_m": 320, "ligand's_intrinsic_charge_e": -0.28}], "angles_degrees": {"Cl–Si–Cl": [111], "Cl–Si–F": [108]}, "centre's_charge_e": {"intrinsic": 1.4, "Bader": 3.07}, "dipole_moment_D": 0.56, "highest_filled_level_eV": -9.64, "orbital_gap_eV": 8.96, "zero_point_energy_kJ_per_mol": 22.6, "entropy_at_298_K_J_per_mol_K": 332, "strongest_harmonic_infrared_bands_[cm⁻¹,km/mol]": [[231, 4], [274, 29], [462, 5], [638, 441], [936, 136]], "atoms_Å": "Si 0.000 0.000 0.000; F 1.144 -0.869 -0.645; Cl 0.651 1.901 0.144; Cl -0.413 -0.747 1.825; Cl -1.621 -0.102 -1.192"}}, {"species": "H2", "name": "hydrogen", "formula": "H2", "smiles": "[H][H]", "spin": "singlet"}], "run_times": ["search over shapes, conformers and spins, with the learned potential OrbMol-v2, 4 runs (2 to 5 atoms): 10 to 46 s each on 4 vCPUs (AMD EPYC).", "PBE0-D3(BJ) relaxations and vibrations, in the DFT code, 4 runs (2 to 5 atoms): 3 to 70 s each on 4 vCPUs (AMD EPYC).", "single points in four functionals, with PBE0's charges and bond orders, in the DFT code, 5 runs (2 to 7 atoms): 9 to 27 s each on 4 vCPUs (AMD EPYC).", "CCSD(T) in a triple-zeta basis, and MP2 in a quadruple-zeta one, in the DFT code, 3 runs (5 to 7 atoms): 10 to 29 s each on 8 vCPUs (AMD EPYC).", "CCSD(T) in a triple-zeta basis, and MP2 in a quadruple-zeta one, in the DFT code, 2 runs (2 atoms): 3 s each on 4 vCPUs (AMD EPYC).", "search for the saddle point, with the learned potential OrbMol-v2 (7 atoms): 52 s on 4 vCPUs (Intel Xeon).", "PBE0-D3(BJ) saddle search and vibrations, in the DFT code (7 atoms): 159 s on 4 vCPUs (AMD EPYC)."]}